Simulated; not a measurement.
{"formula": "ZnScInSe3", "space_group": "Cmcm", "property": "surface energy and band edges", "of": {"face": "(0 1 0)", "termination": "half a plane of In, with 2 Se at 1.74 Å beneath it as cut"}, "method": {"name": "r²SCAN+rVV10 on a slab, with HSE06 for the band edges that are marked so", "program": "dft", "known_error": "In our tests on ten faces, ionisation energies were on average 0.4 eV off in HSE06 and 0.8 in r²SCAN, and up to 1.1 and 1.7 too low (MgO), and seven faces' affinities 0.3 and 0.4 eV off on average, and up to 0.9 and 1.2; the surface energy is untested."}, "notes": ["The cut leaves half of one plane on each side, and a face that ends in a whole plane can have very different values.", "The cut breaks 19.7 In–Se (3.26 to 3.57 Å) bonds per nm², for the two new faces together.", "The slab is bare and stoichiometric. A learned potential (PET-OMat) chose its cut and starting positions, from which r²SCAN+rVV10 relaxed it, with its middle held. A reconstruction may have been missed.", "The remaining notes are on the crystal's structure and ground state.", "The gap in r²SCAN+rVV10 is typically 20 to 30% too narrow, by our tests."], "values": {"surface_energy_J_per_m2": 0.26, "ionisation_energy_eV": 4.48, "electron_affinity_eV": 3.14, "ionisation_energy_hse06_eV": 4.54, "electron_affinity_hse06_eV": 2.79, "gap_at_face_eV": 1.34, "tensile_surface_stress_averaged_over_directions_N_per_m": 0.3, "outer_atoms_move_out_from_slab_middle_A": {"In": -0.25}}, "structure": {"cell": {"a": 3.919, "b": 14.25, "c": 10.356}, "sites": [["Zn", "4c", 0, 0.4607, 0.25], ["Sc", "4a", 0, 0, 0], ["In", "4c", 0, 0.7494, 0.25], ["Se", "4c", 0, 0.0669, 0.25], ["Se", "8f", 0, 0.3718, 0.0517]], "relaxed_in": "r²SCAN+rVV10", "starting_structure": "a calculated one from the Open Quantum Materials Database", "slab": {"atoms": 36, "thickness_A": 21.4, "surface_cell": {"a": 3.92, "b": 10.36, "gamma": 90.0}}}, "ground_state": {"method": "r²SCAN+rVV10", "program": "dft", "energy_above_hull_meV_per_atom": 64, "magnetic_order": "none"}, "run_times": {"this_property": ["The learned potential PET-OMat, first guess at the structure, which DFT may not use (12 atoms): 9 s on 4 vCPUs (AMD EPYC).", "The learned potential PET-OMat, screening and relaxations of candidate slabs, 3 runs (at most 128 atoms): from 62 s (1 face) to 4.8 min (14 faces) on 16 vCPUs (Intel Xeon), summing to 8.9 min.", "r²SCAN+rVV10 relaxation in a fixed cell, 6 runs (cell with vacuum): from 23 s (24 atoms, 10 k-points, 4 steps) to 8.9 min (144 atoms, 3 k-points, 10 steps) on 16 vCPUs (Intel Xeon), summing to 14 min.", "r²SCAN+rVV10 single point, 5 runs: from 21 s (12 atoms, 72 k-points) to 99 s (24 atoms, 12 k-points, cell with vacuum) on 4 vCPUs (Intel Xeon), summing to 3.8 min.", "r²SCAN+rVV10 single point, 13 runs: from 8 s (24 atoms, 24 k-points) to 10 min (72 atoms, 42 k-points, cell with vacuum) on 16 vCPUs, summing to 29 min.", "r²SCAN+rVV10 single point with band energies, 3 runs (cell with vacuum): from 55 s (36 atoms, 12 k-points, bands at 21 k-points) to 10 min (144 atoms, 3 k-points, bands at 11 k-points) on 16 vCPUs (Intel Xeon), summing to 13 min.", "r²SCAN+rVV10 single point with band energies, 2 runs (12 atoms, bands at 1 k-point): 10 s (24 k-points) and 26 s (81 k-points) on 4 vCPUs (Intel Xeon).", "HSE06 single point with band energies (12 atoms, 81 k-points, bands at 4 k-points): 66 s on 16 vCPUs (Intel Xeon).", "HSE06 single point, 3 runs (cell with vacuum): from 48 s (36 atoms, 4 k-points) to 6.4 min (96 atoms, 2 k-points) on 16 vCPUs, summing to 8.3 min.", "Together these used 20 vCPU-hours.", "These runs were for 5 cuts of its faces together."]}}